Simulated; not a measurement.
{"formula": "MnNiP2", "space_group": "Pmc2_1", "property": "Bader charges", "method": {"name": "r²SCAN, with Bader's analysis of the density", "program": "our DFT code", "known_error": "In our tests on over 100 crystals, our DFT code's and VASP's mean charges of an element differed by 0.01 e in the median, and by about 0.3 e at most, in perchlorates, where our DFT code's match a calculation with all the electrons."}, "notes": ["Sites are numbered by element in the order of the structure's list, and are given only where an element's atoms differ by 0.05 e or more.", "A Bader charge is not an oxidation state: in a salt it's usually smaller, and in an alloy it also counts how the atoms share the space.", "Our own script averages the atoms' charges, and gives any maximum of the density on a bond between two like atoms of a non-metal or metalloid to those atoms.", "Electrons between the atoms, as in an electride, count as an atom's unless the density has a maximum there.", "The remaining notes are on the crystal's structure and ground state.", "r²SCAN can give a metal moments that are too large, or that the real one lacks, and can choose the wrong order."], "values": {"mean_charges_e": {"Mn": 0.72, "Ni": 0.23, "P": -0.47}, "charges_of_unlike_sites_e": {"P1": -0.4, "P2": -0.55}, "mean_basin_volumes_Å3": {"Mn": 9.3, "Ni": 9.9, "P": 14.6}}, "structure": {"cell": {"a": 3.263, "b": 5.726, "c": 5.184}, "sites": [["Mn", "2a", 0, 0.0562, 0], ["Ni", "2b", 0.5, 0.4563, -0.0084], ["P", "2a", 0, 0.3233, 0.684], ["P", "2b", 0.5, 0.1718, 0.2989]], "relaxed_in": "r²SCAN", "starting_structure": "a calculated one from the Materials Project"}, "ground_state": {"method": "r²SCAN", "program": "our DFT code", "energy_above_hull_meV_per_atom": 53, "magnetic_order": "antiferromagnetic"}, "run_times": {"this_property": ["Our DFT code, r²SCAN single point with Bader charges (16 atoms, 462 k-points, spin-polarised): 2.1 min on 16 vCPUs (AMD EPYC)."]}}